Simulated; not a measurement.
{"formula": "Sr2AgSi2", "space_group": "C2/m", "property": "electric field gradients and quadrupole couplings", "method": {"name": "r²SCAN", "program": "dft", "known_error": "In our tests on 74 crystals, 83 quadrupole couplings of various elements lay typically 10% from the measured ones, and within 25% four times in five, though small ones can be far off."}, "notes": ["The gradients are for atoms at rest. Vzz is the tensor's principal value of largest size. A coupling is the size of eQVzz/h, for the isotope's tabulated quadrupole moment Q (Stone, IAEA, INDC(NDS)-0833, 2021). A site's number counts its element's sites in the structure's order."], "caution": "Some of these results are doubtful; see the notes after them.", "values": {"sites": {"Sr1": {"Vzz_1e21_V_per_m2": -2.48, "asymmetry": 0.26, "Vzz_axis": "along c", "isotope": "87Sr", "quadrupole_coupling_size_MHz": 18.3, "highest_NQR_line_MHz": 3.03}, "Sr2": {"Vzz_1e21_V_per_m2": -1.79, "asymmetry": 0.02, "Vzz_axis": "at 55° to its shortest bond (to Ag)", "isotope": "87Sr", "quadrupole_coupling_size_MHz": 13.2, "highest_NQR_line_MHz": 2.2}, "Ag": {"Vzz_1e21_V_per_m2": 18.6, "asymmetry": 0.13}, "Si1": {"Vzz_1e21_V_per_m2": -1.46, "asymmetry": 0.95}, "Si2": {"Vzz_1e21_V_per_m2": 1.75, "asymmetry": 0.64}}}, "structure": {"cell": {"a": 11.484, "b": 4.547, "c": 11.274, "beta": 117.55}, "sites": [["Sr", "4i", 0.0991, 0, 0.3998], ["Sr", "4i", 0.2866, 0, 0.8441], ["Ag", "4i", 0.4332, 0, 0.1782], ["Si", "4i", 0.0409, 0, 0.9233], ["Si", "4i", 0.3963, 0, 0.3965]], "relaxed_in": "r²SCAN", "starting_structure": "a calculated one from the Alexandria database"}, "ground_state": {"method": "r²SCAN", "program": "dft", "energy_above_hull_meV_per_atom": 37, "magnetic_order": "none"}, "notes_on_the_results": {"notes": ["At Ag, Si1 and Si2, a coarser mesh of k-points may change the gradient by up to a quarter, or by 0.04 × 10²¹ V/m² where it is small.", "Where the asymmetry is near 1, Vzz's sign and axis say little."]}, "run_times": {"this_property": ["r²SCAN single point with electric field gradients, 2 runs (10 atoms): 17 s (882 k-points) and 32 s (1,512 k-points) on 16 vCPUs (AMD EPYC)."]}}